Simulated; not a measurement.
{"formula": "La4SbPSe2", "space_group": "P2/m", "property": "relaxed structure and formation energy", "method": {"name": "r²SCAN+rVV10", "program": "dft"}, "notes": ["A learned potential took the relaxation's first steps, and DFT finished it. No distortion of lower symmetry was looked for, except any that an order of spins or orbitals brings, so the crystal may be unstable against one.", "The values with spin–orbit coupling rest on a further run, with no atom moved. All the others leave it out.", "The hull is built from a list of measured and predicted phases of these elements, in the same method. Most of those were relaxed by a learned potential and then loosely by DFT, which in a few left the potential's cell as it was.", "The states at the Fermi level are averaged over about 0.1 eV.", "A label such as La1 counts that element's sites, in the structure's order.", "The formation energy is relative to double hcp La, rhombohedral Sb, black P (measured enthalpies usually start from red P or else from white P, which lies higher) and trigonal Se.", "Our list of phases has no other structure of this formula, so none was compared."], "structure": {"cell": {"a": 7.557, "b": 4.374, "c": 7.617, "beta": 109.42}, "sites": [["La", "2m", 0.2416, 0, 0.7351], ["La", "2n", 0.2509, 0.5, 0.2633], ["Sb", "1a", 0, 0, 0], ["P", "1f", 0, 0.5, 0.5], ["Se", "1e", 0.5, 0.5, 0], ["Se", "1g", 0.5, 0, 0.5]], "relaxed_in": "r²SCAN+rVV10", "before_relaxation": {"source": "a calculated one from the Alexandria database", "space_group": "P2/m", "cell": {"a": 7.573, "b": 4.387, "c": 7.651, "beta": 109.46}, "sites": [["La", "2m", 0.241, 0, 0.734], ["La", "2n", 0.251, 0.5, 0.2645], ["Sb", "1a", 0, 0, 0], ["P", "1f", 0, 0.5, 0.5], ["Se", "1e", 0.5, 0.5, 0], ["Se", "1g", 0.5, 0, 0.5]]}}, "values": {"formation_energy_eV_per_atom": -1.991, "energy_above_hull_meV_per_atom": 32, "cohesive_energy_eV_per_atom": 5.57, "band_gap_eV": 0.0, "states_at_fermi_level_per_eV_per_atom": 0.41, "unenhanced_sommerfeld_coefficient_mJ_per_K2_per_mol_of_atoms": 0.97, "density_g_per_cm3": 6.06, "volume_Å3_per_atom": 29.68, "magnetic_order": "none", "formation_energy_with_spin_orbit_eV_per_atom": -1.992, "band_gap_with_spin_orbit_eV": 0.0, "states_at_fermi_level_with_spin_orbit_per_eV_per_atom": 0.41, "dimensions_of_bonding": 3, "is_polar": false, "nearest_neighbours_Å": {"La–P": 3.02, "La–Se": 3.05, "La–Sb": 3.14}, "neighbours": {"La1": "2 P at 3.02 Å, 3 Se (1 at 3.06 and 2 at 3.17 Å) and 1 Sb at 3.14 Å", "La2": "1 P at 3.02 Å, 3 Se (2 at 3.05 and 1 at 3.17 Å) and 2 Sb at 3.14 Å [LaPSe₃, with angles of 90, 92 and 178°]", "Sb": "6 La at 3.14 Å [octahedron, angles 87 to 93°]", "P": "6 La at 3.02 Å", "Se1": "6 La at 3.17 Å", "Se2": "6 La (4 at 3.05 and 2 at 3.06 Å)"}, "lowest_mixture_of_other_formulas": [{"formula": "La3PSe2", "space_group": "C2/m", "share_of_atoms": 0.6, "formation_energy_eV_per_atom": -2.187, "structure_is_by_analogy": true}, {"formula": "La6Sb5Se", "space_group": "C2/m", "share_of_atoms": 0.3, "formation_energy_eV_per_atom": -1.66, "structure_is_from": "Alexandria"}, {"formula": "La2PSe", "space_group": "R-3m", "share_of_atoms": 0.1, "formation_energy_eV_per_atom": -2.127, "structure_is_from": "Alexandria"}], "energy_above_that_mixture_meV_per_atom": 32}, "notes_on_the_results": {"notes": ["Through its 2 P and 3 Se, La1 shares edges with 8 La, and corners with 9 La (La–P/Se–La 91 to 180°). Through its 1 P and 3 Se, La2 shares edges with 5 La, and corners with 10 La (La–P/Se–La 91 to 180°). That count leaves out Sb.", "No lower state came from starting with parallel spins."], "on_the_method": {"known_error": "On compounds with a large volume per atom in our tests, it missed measured formation enthalpies by 0.06 eV per atom and volumes by 1.7% on average. Its competing phases and elements may have used any of our builds. Put on one zero, their energies agreed within 0.13 meV per atom in nine of ten, but about one magnetic run in fifty ended in another state."}}, "run_times": {"relaxation_and_ground_state": ["The learned potential PET-MAD, first guess at the structure, which DFT may not use (8 atoms): 11 s on 4 vCPUs (AMD EPYC).", "r²SCAN+rVV10 single point, 2 runs (8 atoms): 14 s (128 k-points, light settings) and 16 s (48 k-points, spin-polarised) on 4 vCPUs (AMD EPYC).", "r²SCAN+rVV10 single point, 3 runs (8 atoms): from 9 s (384 k-points) to 12 s (128 k-points, spin-polarised, light settings) on 16 vCPUs (AMD EPYC), summing to 32 s.", "r²SCAN+rVV10 relaxation, 2 runs (8 atoms, 4 steps): 11 s (144 k-points) and 20 s (384 k-points) on 16 vCPUs (AMD EPYC).", "r²SCAN+rVV10 single point with band energies (8 atoms, 200 k-points, bands at 269 k-points): 14 s on 16 vCPUs (AMD EPYC).", "r²SCAN+rVV10 single point with density of states (8 atoms, 80 k-points, 640-point k-mesh for the density of states): 12 s on 16 vCPUs (AMD EPYC).", "r²SCAN+rVV10+SOC single point with density of states (8 atoms, 80 k-points, 640-point k-mesh for the density of states): 40 s on 16 vCPUs (AMD EPYC).", "Together these used 37 vCPU-minutes."]}}